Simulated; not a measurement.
{"formula": "Cs3ZnH5", "space_group": "I4/mcm", "property": "point defect", "of": {"defect": "Cs vacancy", "site": ["Cs", "8h", 0.1781, 0.6781, 0]}, "method": {"name": "HSE06 supercell at one k-point, with the atoms held where r²SCAN left them after a search in PBEsol, and corrected for its size", "program": "VASP 6.6.1, with our DFT code for the band gap and the permittivities, and pydefect 0.10.1 for the correction", "known_error": "This sort of defect wasn't checked systematically, but donors' levels deeper than 0.1 eV were 0.3 eV from measured ones on average, and anion vacancies' 0.5 eV; it binds localised holes less deeply than our study in r²SCAN, by up to 2 eV in the widest gaps."}, "notes": ["The remaining notes are on the crystal's structure and ground state.", "The gap in r²SCAN is typically 20 to 30% too narrow, by our tests."], "caution": "Some of these results are doubtful; see the notes after them.", "structure": {"cell": {"a": 8.246, "c": 12.206}, "sites": [["Cs", "4a", 0, 0, 0.25], ["Cs", "8h", 0.1781, 0.6781, 0], ["Zn", "4b", 0, 0.5, 0.25], ["H", "4c", 0, 0, 0], ["H", "16l", 0.1149, 0.6149, 0.3297]], "relaxed_in": "r²SCAN", "starting_structure": "a calculated one from the Materials Project"}, "values": {"host_band_gap_eV": 3.71, "stable_charges": [0, -1], "further_charges_may_be_stable": true, "transition_levels": [{"charges": "0/-1", "above_valence_band_eV": null, "below_conduction_band_eV": null}]}, "ground_state": {"method": "r²SCAN", "program": "our DFT code", "energy_above_hull_meV_per_atom": 0, "magnetic_order": "none"}, "notes_on_the_results": {"notes": ["Charges from +1 to −1 were calculated, in a supercell of 72 atoms whose images lie 11.7 Å apart. There, at one mean-value k-point, away from Γ, VASP relaxed six defect structures with PBEsol, and then, with r²SCAN, the best at each charge that the defect held. A relaxation stops, often at its first step in the second functional, once it is predicted to gain under 4 meV more in the first or 8 meV in the second, and that gain is counted. One that runs out of steps may have up to 50 meV left. The size correction (after Kumagai and Oba) uses a static permittivity of 8.0 to 8.6 by axis. Of two sites it is on the one that is lowest at a charge of −1, by 0.07 eV in PBEsol. Its other charges were started only there, and on another site its levels may differ.", "VASP then ran HSE06 on two of the defect's structures and on the perfect cell, with the atoms held. Those are the states that were stable in r²SCAN or might become so, and the hybrid hasn't tested any other charge. The valence-band top is the perfect cell's highest level, moved by r²SCAN's step from its k-point to the true top, and the gap of 3.7 eV is HSE06's by our DFT code.", "As the Fermi level rises through the gap, the defect's charge goes from 0 to −1. (0/−1) isn't settled: at a charge of 0, the study in r²SCAN, with self-interaction taken out, traps its hole, and the hybrid binds it less than that study does, and by under 0.6 eV if at all, on a structure from that study. It isn't known whether the defect can turn positive.", "Counting from the valence-band top, the study from r²SCAN's energies, in the same gap, has (0/−1) at 0.63 eV. That study's energy at a charge of 0 isn't plain r²SCAN's, whose self-interaction tends to spread a carrier. The trapped hole's energy is taken from its orbital, as calculated in the same structure without that carrier.", "At a charge of −1, its 8 nearest H (at first 3.03 to 3.23 Å away) move about 0.15 Å outwards, and its 2 nearest Zn (at first 3.69 Å away) move about 0.15 Å outwards.", "With self-interaction taken out, the study in r²SCAN traps a hole 0.63 eV from the valence-band top, at a charge of 0. Methods can differ by half an eV or more on such a carrier, even on one structure.", "These further numbers aren't settled. A state at a charge of 0 isn't counted, since a carrier is bound less than in r²SCAN with its self-interaction taken out. If it is counted, then by HSE06's own states, at 0 and −1, (0/−1) lies 0.02 eV above the valence-band top. The energy of so spread a hole depends on the cell. At its one k-point, the perfect crystal's highest filled level lies 0.21 eV below the valence-band top, and the hole gains up to 0.08 eV by exchange with itself.", "No starting structure put a second hole into the first one's distortion, so a state with two may lie lower than any here, which would deepen its level or add one.", "HSE06 often makes so wide a gap too narrow, by a few tenths of an eV or, in the widest, by over 2 eV, so levels may lie further from one edge or both than is given, and one just inside the true gap may be missed."]}, "run_times": {"this_property": ["Our DFT code, r²SCAN single point (18 atoms, 3×3×3 k-mesh): 7 s on 4 vCPUs (AMD EPYC).", "Our DFT code, HSE06 single point (18 atoms, 16 k-points): 36 s on 16 vCPUs (AMD EPYC).", "Our DFT code, r²SCAN single point with band energies (18 atoms, 75 k-points, bands at 4 k-points): 10 s on 4 vCPUs (AMD EPYC).", "Our DFT code, r²SCAN DFPT Γ-point phonons, permittivity and Born charges with their ground state (18 atoms, 3×3×3 k-mesh, further k-points of its own for the field's response): 28 s on 16 vCPUs (AMD EPYC).", "pydefect, finite-size charge corrections, 14 runs: 2 to 4 s each on 4 vCPUs (AMD EPYC), summing to 36 s.", "Its runs, timed or not, include those on the perfect crystal, and the semilocal search for the defect's structures."]}}